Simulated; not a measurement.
{"step": "Mo(N(CH3)2)2* + H* → Mo(N(CH3)2)* + HN(CH3)2*", "face": "Mo₃Si(110)", "about": "Part of a network of reactions for the thermal atomic layer deposition of Mo3Si on itself. The slab was cut from the crystal at rev-vdW-DF2's lattice (a = 4.891 Å), and is 6.7 Å thick, with its lowest 44% of atoms held and Si outermost. In rev-vdW-DF2 it had the lowest surface energy of 15 endings of 5 low-index faces that aren't polar, each in its smallest cell, at chemical potentials midway between those of the film's equilibria with its two neighbouring solids. In rev-vdW-DF2's tests of this slab with Cl, CO and an adatom, a finer k-mesh than the energies' moved an energy of adsorption by up to 0.008 eV (0.5%), a wider cell (where the site was the same) by 0.005 eV (0.3%), and more held layers by 0.05 eV (3.1%), where the percentages are of those energies' mean size.", "method": "Plane-wave PAW DFT in our DFT code. rev-vdW-DF2 made the structures and vibrations, from starts that learned potentials proposed, and r²SCAN+rVV10, optB88-vdW and RPBE are single points on those structures. optB88-vdW is close kin to rev-vdW-DF2, so their agreement shows little, and RPBE has no dispersion, so it binds large fragments too weakly. A star marks what is adsorbed. Each fragment is alone in its cell on a clean face, where a film that grows is crowded and rough. Energies are electronic, with no zero-point energy unless they say so. The slab is Mo48Si24, with its lowest 32 atoms held, in a cell of 1.35 nm² by 25 Å, with a dipole correction. Its k-mesh is 2×2 shifted for structures and 3×3 shifted for energies, which are extrapolated from a Gaussian smearing of 0.2 eV. Each energy had a search for lower electronic states. rev-vdW-DF2's also tested for a magnet, and the other methods have spin only where it found one. Wavenumbers are with the slab held still, so by the reduced mass the stretch of a bond to one of its atoms is too low, by up to about half where that atom is much the lighter. Reactants and products are each at their lowest found, and apart, from runs that aren't among those timed here. Atoms count as bonded within 1.22 times the sum of their covalent radii plus 0.1 Å, and hollows of different stacking aren't told apart.", "search": "The learned potential PET-MAD began 18 scans and 40 guesses with the bonds half made, and refined the lowest. Another learned potential climbed from 32 copies of the lowest tops. DFT tried 1 of the lowest paths, and a lower one may exist. Moves between sites and conformers are taken to be faster than the step. One calculator jumped between all these structures, which is the likely cause of any warning on its trajectory's energy.", "known_errors": ["Against 15 barriers of small molecules on Ru, Rh, Ir and NiAl, derived from measurements (three are those of functionals that match molecular beams, one of them RPBE), the mean absolute error was 0.41 eV (46% of the mean size) in rev-vdW-DF2, 0.50 (55%) in r²SCAN+rVV10, 0.35 (39%) in optB88-vdW and 0.16 (18%) in RPBE. On average rev-vdW-DF2 put the 7 from the gas 0.56 eV (77%) too low, the 5 splittings on the surface 0.29 eV (31%) too low and the 3 recombinations 0.28 eV (22%) too high. In rev-vdW-DF2, 29 differences between them of over 0.2 eV (0.87 on average) were 58% off, and 86% had the right sign. So rev-vdW-DF2 missed our pass mark (0.2 eV and 25%, with differences under 50% off and 85% right in sign). RPBE met it. Trends between faces are barely tested. No measured case had a halogen, a precursor or a large ligand, or was on Mo or a silicide.", "In all 26 whole reactions that were checked against tabulated enthalpies (of metal halides, carbonyls and RuO₄), all four methods put the way from the gaseous precursor to the film too far uphill, by a mean 1.6 to 1.9 eV a molecule (47% to 57% of the mean size). Their spread doesn't show this error, and how it's shared among the steps is unknown.", "A random 162 steps were searched again on PET-MAD alone, about three times as hard and from another seed. In rev-vdW-DF2 its top was over 0.1 eV lower (about 14% of a typical barrier) in 24, and that much higher in 11. Only 10 of the lower ones were converged saddles that lead to the products, and those were at most 0.5 eV lower.", "As a test of the program alone, VASP made r²SCAN+rVV10 single points on the same structures for 1099 steps of smaller fragments without spin. Its barriers differed from our DFT code's by a mean 0.004 eV (0.6% of their mean size), and by at most 0.03."], "outcome": "The top is a saddle that was converged on DFT's forces, with a negative curvature along its mode. DFT relaxations from its two sides gave the structures before and after it. Those could stop at 0.05 eV/Å, so either may be a shelf and no true minimum. It's the highest point of a path of several stages, not all of which DFT followed.", "top_above_the_reactants_eV": {"rev-vdW-DF2": 1.18, "r²SCAN+rVV10": 1.21, "optB88-vdW": 1.11, "RPBE": 0.85, "range": "0.36 eV, 33% of their mean size (0.10 eV without RPBE)"}, "reaction_energy_eV": {"rev-vdW-DF2": 0.11, "r²SCAN+rVV10": 0.13, "optB88-vdW": 0.06, "RPBE": -0.14, "range": "0.27 eV, 245% of their mean size (0.07 eV without RPBE)", "signs": "differ, but only by RPBE's"}, "rates": {"about": "By transition-state theory, at kT/h over the highest in free energy of the top and the two sides, with no tunnelling, diffusion or count of equivalent paths. Where two fragments meet, a constant is per site, and is to be multiplied by both coverages. The adsorbate's atoms vibrate harmonically on a rigid slab, with imaginary modes and those under 50 cm⁻¹ raised to that, which understates the entropy of what is loosely bound.", "°C": [200, 300, 400], "forward": {"rev-vdW-DF2_zero_point_change_to_the_top_eV": -0.12, "rev-vdW-DF2_prefactor_over_the_top_at_300_°C_per_s": "3.6e+14", "log10_rate_constant_per_s": {"rev-vdW-DF2": [3.1, 5.2, 6.7], "r²SCAN+rVV10": [2.8, 5.0, 6.5], "optB88-vdW": [3.9, 5.8, 7.2], "RPBE": [6.6, 8.1, 9.2], "range": [3.8, 3.1, 2.7], "range_without_RPBE": [1.1, 0.8, 0.7]}}, "backward": {"rev-vdW-DF2_zero_point_change_to_the_top_eV": -0.28, "rev-vdW-DF2_prefactor_over_the_top_at_300_°C_per_s": "9.5e+13", "log10_rate_constant_per_s": {"rev-vdW-DF2": [5.5, 7.0, 8.2], "r²SCAN+rVV10": [5.4, 7.0, 8.1], "optB88-vdW": [5.7, 7.2, 8.3], "RPBE": [6.4, 7.8, 8.8], "range": [1.0, 0.8, 0.7], "range_without_RPBE": [0.3, 0.2, 0.2]}}}, "in_rev-vdW-DF2": {"apart": {"Mo(N(CH3)2)2*": "Mo to 3 Mo and 3 Si; N to 1 Si (×2)", "H*": "H to 3 Mo", "Mo(N(CH3)2)*": "Mo to 3 Mo and 3 Si; N to 1 Si", "HN(CH3)2*": "N to 1 Mo"}, "along_the_path": {"before": {"eV_against_the_top_on_the_structures_mesh": -0.77, "parting_Mo1–N15_Å": 1.98, "forming_N15–H20_Å": 2.46, "bonded": "Mo to 3 Mo and 2 Si; H to 1 Mo"}, "top": {"eV_against_the_top_on_the_structures_mesh": 0.0, "parting_Mo1–N15_Å": 2.05, "forming_N15–H20_Å": 1.54, "bonded": "Mo to 3 Mo and 2 Si; H to 1 Mo and 1 Si"}, "after": {"eV_against_the_top_on_the_structures_mesh": -0.91, "parting_Mo1–N15_Å": 2.27, "forming_N15–H20_Å": 1.04, "bonded": "Mo to 3 Mo and 2 Si"}}, "at_the_top": {"bonds_to_the_slab_Å": {"Mo1–Si(s)": [2.44, 2.49], "Mo1–Mo(s)": [2.84, 3.25, 3.34], "H20–Si(s)": [1.82], "H20–Mo(s)": [2.14]}, "own_bonds_Å": {"Mo1–N6": 1.94, "C2–N6": 1.45, "N6–C7": 1.46, "Mo1–N15": 2.05, "C11–N15": 1.47, "N15–C16": 1.47}, "bader_charge_e": 0.15, "bader_charges_e": {"Mo1": 0.94, "C2": 0.34, "N6": -1.05, "C7": 0.31, "C11": 0.3, "N15": -1.02, "C16": 0.31}, "work_function_eV": {"clean": 4.7, "with_it": 3.75}, "d_band_centre_of_the_bonded_atoms_when_clean_eV": -0.32, "largest_move_of_a_slab_atom_Å": 0.1, "wavenumbers_cm-1": "1089i 29 62 67 76 101 105 124 142 153 164 173 200 223 231 253 293 322 336 395 523 544 799 878 899 917 1014 1020 1040 1061 1091 1109 1122 1130 1202 1224 1375 1377 1397 1400 1405 1415 1417 1419 1425 1433 1442 1443 2855 2881 2886 2889 2915 2935 2938 2943 2973 3002 3017 3018", "structure_Å": "Mo1 0.00 0.00 1.22; C2 2.22 -1.49 2.85; H3 2.09 -1.82 3.90; H4 2.01 -2.32 2.18; H5 3.28 -1.19 2.73; N6 1.33 -0.37 2.58; C7 1.60 0.77 3.46; H8 2.64 1.12 3.34; H9 1.44 0.48 4.52; H10 0.93 1.61 3.23; C11 -2.16 1.57 2.82; H12 -3.24 1.54 3.05; H13 -1.62 1.80 3.75; H14 -1.98 2.36 2.08; N15 -1.74 0.27 2.27; C16 -2.18 -0.83 3.14; H17 -3.28 -0.80 3.26; H18 -1.91 -1.80 2.70; H19 -1.72 -0.74 4.14; H20 -2.67 0.12 1.06; Mo(s) 0.03 0.03 -1.62; Mo(s) 2.48 1.34 -0.58; Mo(s) -2.41 -1.25 -0.57; Si(s) 0.07 2.21 0.05; Si(s) 0.00 -2.15 0.06; Si(s) -4.05 0.68 0.02"}}, "run_times": ["a search for a fragment's poses with the learned potential PET-MAD (91 atoms): 709 s on 16 vCPUs (AMD EPYC).", "a search for a step's saddles with the learned potential PET-MAD (92 atoms): 1,636 s on 16 vCPUs (AMD EPYC).", "rev-vdW-DF2 search for a saddle and its ends in our DFT code, with the learned potential PET-MAD choosing the steps (92 atoms): 1,010 s on 16 vCPUs (Intel Xeon).", "rev-vdW-DF2 relaxation of a slab in our DFT code (72 atoms): 31 s on 16 vCPUs (AMD EPYC).", "rev-vdW-DF2 single point on a slab in our DFT code, with a search for lower electronic states, 3 runs (72 to 92 atoms): 15 to 2,487 s each on 16 vCPUs (AMD EPYC, Intel Xeon).", "r²SCAN+rVV10 single point on a slab in our DFT code, with a search for lower electronic states, 2 runs (72 to 92 atoms): 108 to 165 s each on 16 vCPUs (AMD EPYC).", "optB88-vdW single point on a slab in our DFT code, with a search for lower electronic states, 2 runs (72 to 92 atoms): 43 to 62 s each on 16 vCPUs (AMD EPYC).", "RPBE single point on a slab in our DFT code, with a search for lower electronic states, 2 runs (72 to 92 atoms): 35 to 156 s each on 16 vCPUs (AMD EPYC, Intel Xeon).", "searches for saddles and their ends with a learned potential, and not DFT (92 atoms): 29 s on one shared H100.", "rev-vdW-DF2 force constants of an adsorbate by finite differences in our DFT code, 4 runs (92 atoms): 484 to 1,411 s each on 16 vCPUs (AMD EPYC, Intel Xeon)."]}